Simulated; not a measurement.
{"formula": "ZnCoF5", "space_group": "C2/c", "property": "lattice thermal conductivity", "of": {"temperature_K": 300}, "method": {"name": "harmonic phonons by finite displacements in r²SCAN+U", "program": "Our DFT code for the forces and phonopy 4.13 for the interpolation, with our own scripts for the force constants and sums", "known_error": "In our tests of r²SCAN, 11 of 136 crystals with a measured structure had an imaginary mode, and in 7 crystals whose lowest mode was at 20i to 73i cm⁻¹, VASP's lay within 9 cm⁻¹ of it."}, "notes": ["Wavevectors q are in the reciprocal axes of the conventional cell.", "The remaining notes are on the crystal's structure and ground state.", "In our tests on five chlorides and bromides, the gap in r²SCAN with a U was up to 1.5 eV too narrow. We have tested no fluoride, whose gap may be several eV too narrow.", "r²SCAN+U can choose the wrong magnetic order, or give one to a crystal that really has none."], "values": {"conductivity_W_per_m_K": null}, "structure": {"cell": {"a": 8.427, "b": 6.114, "c": 7.343, "beta": 116.22}, "sites": [["Zn", "4e", 0, 0.4689, 0.25], ["Co", "4a", 0, 0, 0], ["F", "4e", 0, 0.1224, 0.25], ["F", "8f", 0.0297, 0.3057, 0.9587], ["F", "8f", 0.2399, 0.0445, 0.6351]], "relaxed_in": "r²SCAN+U (U = 2.3 eV on Co)", "starting_structure": "a calculated one from the Materials Project"}, "ground_state": {"method": "r²SCAN+U", "program": "our DFT code", "energy_above_hull_meV_per_atom": 33, "magnetic_order": "antiferromagnetic"}, "notes_on_the_results": {"notes": ["No conductivity was calculated, since the Boltzmann equation needs every phonon to be real.", "There are imaginary modes at 2 of the 6 wavevectors that were calculated. The lowest calculated mode is 45i cm⁻¹ at q = (1/2, 1/2, 0). It has 38% of its kinetic energy on F, 37% on Zn and 25% on Co, and moves the atoms mostly along c. F moves furthest. So the crystal would distort at 0 K, unless zero-point motion prevents it. Heat can make such a structure stable, which harmonic phonons can't show."]}, "run_times": {"this_property": ["Our DFT code, r²SCAN+U single point, 108 runs (spin-polarised): from 18 s (28 atoms, 72 k-points) to 81 s (56 atoms, 36 k-points) on 16 vCPUs (AMD EPYC), summing to 91 min.", "Our DFT code, PBEsol+U single point, 2 runs (28 atoms, 30 k-points, spin-polarised): 14 to 15 s each on 4 vCPUs (AMD EPYC).", "Our DFT code, PBEsol+U single point (28 atoms, 120 k-points, spin-polarised): 18 s on 16 vCPUs (AMD EPYC).", "Our DFT code, PBEsol+U search for the lowest filling of the orbitals (28 atoms, 8 k-points, spin-polarised, light settings): 54 s on 4 vCPUs (AMD EPYC).", "Our DFT code, PBEsol+U relaxation (28 atoms, 30 k-points, spin-polarised, 6 steps): 15 s on 16 vCPUs (AMD EPYC).", "Our DFT code, PBEsol+U single point with band energies, 3 runs (28 atoms, 120 k-points, spin-polarised): from 18 s (bands at 15 k-points) to 35 s (bands at 86 k-points) on 16 vCPUs (AMD EPYC), summing to 74 s.", "Our DFT code, PBEsol+U DFPT permittivity and Born charges with their ground state (28 atoms, 48 k-points, further k-points of its own for the field's response, spin-polarised): 96 s on 16 vCPUs (AMD EPYC).", "phonopy, phonon spectrum and thermal properties from given force constants (14 atoms): 6 s on 4 vCPUs (AMD EPYC).", "phonopy, phonon density of states from given force constants (14 atoms): 3 s on 4 vCPUs (AMD EPYC).", "Together these used 25 vCPU-hours."]}}